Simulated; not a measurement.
{"formula": "Tl2CdInCl5", "space_group": "Immm", "property": "band gap", "method": {"name": "HSE06, without phonons or spin–orbit coupling, but for the values that name the coupling", "program": "dft", "known_error": "In our tests on 150 semiconductors to which it gave 1 to 4 eV, HSE06 missed the measured gap by 0.3 eV on average, and was up to about 1 eV too narrow in ionic ones."}, "notes": ["HSE06's band edges were sought on its k-mesh, at points where the ground state's bands lie at or near their edges, and where its own levels pointed to a narrower gap. So a place that symmetry doesn't fix is usually taken from those bands, and is only rough.", "The change that spin–orbit coupling makes to the gap is from HSE06 made self-consistent with it.", "In our tests on five halides of Tl or Pb, HSE06's gap with the coupling was 0.4 to 1.0 eV narrower than the measured one.", "Coordinates of k are in the reciprocal axes of the conventional cell."], "values": {"band_gap_eV": 3.92, "gap_type": "indirect", "valence_top_at": "near k = (0, 0.33, 1)", "conduction_bottom_at": "zone-boundary point k = (0, 0.5, 0.5)", "least_direct_gap_eV": 4.18, "least_direct_gap_at": "near k = (0, 0.54, 0.15)", "band_gap_with_spin_orbit_eV": 3.82, "least_direct_gap_with_spin_orbit_eV": 4.08}, "structure": {"cell": {"a": 5.013, "b": 7.207, "c": 15.152}, "sites": [["Tl", "4i", 0, 0, 0.2066], ["Cd", "2b", 0, 0.5, 0.5], ["In", "2d", 0.5, 0, 0.5], ["Cl", "2a", 0, 0, 0], ["Cl", "8l", 0, 0.2457, 0.3763]], "relaxed_in": "r²SCAN+rVV10", "starting_structure": "a calculated one from the Alexandria database"}, "ground_state": {"method": "r²SCAN+rVV10", "program": "dft", "energy_above_hull_meV_per_atom": 91, "band_gap_eV": 3.26, "band_gap_with_spin_orbit_eV": 3.16, "magnetic_order": "none"}, "notes_on_the_results": {"notes": ["At their nearest, the two edges' k-points lie 0.25 Å⁻¹ apart."]}, "run_times": {"this_property": ["HSE06 single point with band energies, 2 runs (9 atoms): 13 s (16 k-points, bands at 3 k-points) and 22 s (32 k-points, bands at 7 k-points) on 16 vCPUs (Intel Xeon).", "HSE06+SOC single point with band energies (9 atoms, 16 k-points, bands at 3 k-points): 72 s on 16 vCPUs (Intel Xeon).", "Together these used 29 vCPU-minutes."]}}